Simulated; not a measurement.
{"series": "Ions by the loss of O from Cr(O)X3, in the gas", "what_changes": "the ligand X", "about": "These values are gathered from the members' own records, and the series may have further members that aren't given here. A pair of members is compared in the methods that have both. The methods disagree on it if two put it in opposite orders, each by more than any stated margin, and it's otherwise too close to tell if one is within that margin. Signs are counted likewise. A percentage is null where the mean size is within the margin. Agreement between methods doesn't show that they're right.", "quantities": [{"quantity": "the threshold at 0 K of dissociative attachment, with the electron on what is lost, in eV", "methods_and_checks": ["A threshold is the least energy that an electron has to bring for the parts at rest, with no barrier or resonance calculated, and a negative one means that the step gives out energy. Single points in PySCF, in a triple-zeta basis with diffuse functions (quadruple zeta for CCSD(T)), on ωB97X-D3(BJ) structures, with a shared spin–orbit shift and, unless the value is vertical, zero-point energy. A member may never have been made. Each ion has the lowest form that any start reached. Other isomers weren't searched for, and may lie lower. Thresholds of attachment aren't checked against measurements."], "members": [{"member": "e⁻ + CrOF3 → CrF3 + O⁻ (X = F)", "note": "ωB97M-V is 0.79 eV from CCSD(T) for this value, so the main value is unsure. CCSD(T) is unsure, since its triples move it by 1.44 eV for this value. Its own record has more doubts.", "ωB97M-V": 1.94, "PBE0-D3(BJ)": 2.11, "r²SCAN-D4": 3.15, "B2GP-PLYP-D3(BJ)": 1.64, "CCSD(T)": 2.73}, {"member": "e⁻ + CrOCl3 → CrCl3 + O⁻ (X = Cl)", "note": "ωB97M-V is 0.97 eV from CCSD(T) for this value, so the main value is unsure. CCSD(T) is unsure, since its triples move it by 1.54 eV for this value. Its own record has more doubts.", "ωB97M-V": 2.07, "PBE0-D3(BJ)": 2.29, "r²SCAN-D4": 3.21, "B2GP-PLYP-D3(BJ)": 2.44, "CCSD(T)": 3.04}, {"member": "e⁻ + CrOBr3 → CrBr3 + O⁻ (X = Br)", "note": "ωB97M-V is 1.00 eV from CCSD(T) for this value, so the main value is unsure. CCSD(T) is unsure, since its triples move it by 1.52 eV for this value. Its own record has more doubts.", "ωB97M-V": 2.14, "PBE0-D3(BJ)": 2.37, "r²SCAN-D4": 3.25, "B2GP-PLYP-D3(BJ)": 2.68, "CCSD(T)": 3.14}], "agreement": {"margin": 0.05, "all methods": {"on_each_member's_sign": {"agree": 3, "disagree": 0}, "on_each_pair's_order": {"agree": 2, "disagree": 0, "too_close_to_tell": 1}}, "PBE0-D3(BJ) against ωB97M-V": {"on_each_member's_sign": {"agree": 3, "disagree": 0}, "on_each_pair's_order": {"agree": 3, "disagree": 0}, "mean_difference": 0.207, "mean_absolute_difference_as_percent_of_the_mean_size": 10.1, "mean_absolute_difference_in_changes_between_members_as_percent_of_their_mean_size": 30.0}, "r²SCAN-D4 against ωB97M-V": {"on_each_member's_sign": {"agree": 3, "disagree": 0}, "on_each_pair's_order": {"agree": 2, "disagree": 0, "too_close_to_tell": 1}, "mean_difference": 1.15, "mean_absolute_difference_as_percent_of_the_mean_size": 56.3, "mean_absolute_difference_in_changes_between_members_as_percent_of_their_mean_size": 50.0}, "B2GP-PLYP-D3(BJ) against ωB97M-V": {"on_each_member's_sign": {"agree": 3, "disagree": 0}, "on_each_pair's_order": {"agree": 3, "disagree": 0}, "mean_difference": 0.203, "mean_absolute_difference_as_percent_of_the_mean_size": 19.7, "mean_absolute_difference_in_changes_between_members_as_percent_of_their_mean_size": 420.0}, "CCSD(T) against ωB97M-V": {"on_each_member's_sign": {"agree": 3, "disagree": 0}, "on_each_pair's_order": {"agree": 3, "disagree": 0}, "mean_difference": 0.92, "mean_absolute_difference_as_percent_of_the_mean_size": 44.9, "mean_absolute_difference_in_changes_between_members_as_percent_of_their_mean_size": 105.0}}}, {"quantity": "the threshold at 0 K of dissociative ionisation, in eV", "methods_and_checks": ["A threshold is the least energy that an electron has to bring for the parts at rest, with no barrier or resonance calculated, and a negative one means that the step gives out energy. Single points in PySCF, in a triple-zeta basis with diffuse functions (quadruple zeta for CCSD(T)), on ωB97X-D3(BJ) structures, with a shared spin–orbit shift and, unless the value is vertical, zero-point energy. A member may never have been made. Each ion has the lowest form that any start reached. Other isomers weren't searched for, and may lie lower. The check that follows covers only the members that are marked as within it. On 16 measured thresholds of dissociative ionisation (of halomethanes, three hydrides and three carbonyls), ωB97M-V is off by a mean of 0.25 eV (2.1%), which passes the limit of 3% that was set beforehand, as do its trends."], "members": [{"member": "e⁻ + CrOF3 → CrF3⁺ + O + 2 e⁻ (X = F)", "note": "ωB97M-V is 0.76 eV from CCSD(T) for this value, so the main value is unsure. CCSD(T) is unsure, since its triples move it by 1.01 eV for this value. Its own record has more doubts.", "ωB97M-V": 14.85, "PBE0-D3(BJ)": 14.89, "r²SCAN-D4": 15.48, "B2GP-PLYP-D3(BJ)": 14.35, "CCSD(T)": 15.6}, {"member": "e⁻ + CrOCl3 → CrCl3⁺ + O + 2 e⁻ (X = Cl)", "note": "ωB97M-V is 0.49 eV from CCSD(T) for this value, so the main value is unsure. CCSD(T) is unsure, since its triples move it by 0.85 eV for this value. Its own record has more doubts.", "ωB97M-V": 13.99, "PBE0-D3(BJ)": 13.89, "r²SCAN-D4": 14.44, "B2GP-PLYP-D3(BJ)": 13.67, "CCSD(T)": 14.48}, {"member": "e⁻ + CrOBr3 → CrBr3⁺ + O + 2 e⁻ (X = Br)", "note": "The methods disagree on the spin of CrBr3⁺: the singlet is lower in B2GP-PLYP-D3(BJ), by up to 0.56 eV. The relaxed CrBr3⁺ is taken as the triplet in every method. ωB97M-V is 0.51 eV from CCSD(T) for this value, so the main value is unsure. Its own record has more doubts.", "ωB97M-V": 13.63, "PBE0-D3(BJ)": 13.47, "r²SCAN-D4": 14.02, "B2GP-PLYP-D3(BJ)": 14.14, "CCSD(T)": 14.14}], "agreement": {"margin": 0.05, "all methods": {"on_each_member's_sign": {"agree": 3, "disagree": 0}, "on_each_pair's_order": {"agree": 2, "disagree": 1}}, "PBE0-D3(BJ) against ωB97M-V": {"on_each_member's_sign": {"agree": 3, "disagree": 0}, "on_each_pair's_order": {"agree": 3, "disagree": 0}, "mean_difference": -0.0733, "mean_absolute_difference_as_percent_of_the_mean_size": 0.7, "mean_absolute_difference_in_changes_between_members_as_percent_of_their_mean_size": 16.4}, "r²SCAN-D4 against ωB97M-V": {"on_each_member's_sign": {"agree": 3, "disagree": 0}, "on_each_pair's_order": {"agree": 3, "disagree": 0}, "mean_difference": 0.49, "mean_absolute_difference_as_percent_of_the_mean_size": 3.5, "mean_absolute_difference_in_changes_between_members_as_percent_of_their_mean_size": 19.7}, "B2GP-PLYP-D3(BJ) against ωB97M-V": {"on_each_member's_sign": {"agree": 3, "disagree": 0}, "on_each_pair's_order": {"agree": 2, "disagree": 1}, "mean_difference": -0.103, "mean_absolute_difference_as_percent_of_the_mean_size": 3.1, "mean_absolute_difference_in_changes_between_members_as_percent_of_their_mean_size": 82.8}, "CCSD(T) against ωB97M-V": {"on_each_member's_sign": {"agree": 3, "disagree": 0}, "on_each_pair's_order": {"agree": 3, "disagree": 0}, "mean_difference": 0.583, "mean_absolute_difference_as_percent_of_the_mean_size": 4.1, "mean_absolute_difference_in_changes_between_members_as_percent_of_their_mean_size": 21.3}}}, {"quantity": "the threshold at 0 K of dissociative attachment, with the electron on what remains, in eV", "methods_and_checks": ["A threshold is the least energy that an electron has to bring for the parts at rest, with no barrier or resonance calculated, and a negative one means that the step gives out energy. Single points in PySCF, in a triple-zeta basis with diffuse functions (quadruple zeta for CCSD(T)), on ωB97X-D3(BJ) structures, with a shared spin–orbit shift and, unless the value is vertical, zero-point energy. A member may never have been made. Each ion has the lowest form that any start reached. Other isomers weren't searched for, and may lie lower. Thresholds of attachment aren't checked against measurements."], "members": [{"member": "e⁻ + CrOF3 → CrF3⁻ + O (X = F)", "note": "ωB97M-V is 0.74 eV from CCSD(T) for this value, so the main value is unsure. CCSD(T) is unsure, since its triples move it by 1.98 eV for this value. Its own record has more doubts.", "ωB97M-V": 0.97, "PBE0-D3(BJ)": 1.22, "r²SCAN-D4": 2.6, "B2GP-PLYP-D3(BJ)": 0.52, "CCSD(T)": 1.71}, {"member": "e⁻ + CrOCl3 → CrCl3⁻ + O (X = Cl)", "note": "ωB97M-V is 1.04 eV from CCSD(T) for this value, so the main value is unsure. CCSD(T) is unsure, since its triples move it by 2.21 eV for this value. Its own record has more doubts.", "ωB97M-V": -0.31, "PBE0-D3(BJ)": 0.06, "r²SCAN-D4": 1.41, "B2GP-PLYP-D3(BJ)": 0.07, "CCSD(T)": 0.73}, {"member": "e⁻ + CrOBr3 → CrBr3⁻ + O (X = Br)", "note": "ωB97M-V is 1.10 eV from CCSD(T) for this value, so the main value is unsure. CCSD(T) is unsure, since its triples move it by 2.24 eV for this value. Its own record has more doubts.", "ωB97M-V": -0.44, "PBE0-D3(BJ)": -0.04, "r²SCAN-D4": 1.31, "B2GP-PLYP-D3(BJ)": 0.24, "CCSD(T)": 0.66}], "agreement": {"margin": 0.05, "all methods": {"on_each_member's_sign": {"agree": 1, "disagree": 2}, "on_each_pair's_order": {"agree": 2, "disagree": 1}}, "PBE0-D3(BJ) against ωB97M-V": {"on_each_member's_sign": {"agree": 1, "disagree": 1, "too_close_to_tell": 1}, "on_each_pair's_order": {"agree": 3, "disagree": 0}, "mean_difference": 0.34, "mean_absolute_difference_as_percent_of_the_mean_size": 59.3, "mean_absolute_difference_in_changes_between_members_as_percent_of_their_mean_size": 10.6}, "r²SCAN-D4 against ωB97M-V": {"on_each_member's_sign": {"agree": 1, "disagree": 2}, "on_each_pair's_order": {"agree": 3, "disagree": 0}, "mean_difference": 1.7, "mean_absolute_difference_as_percent_of_the_mean_size": 296.5, "mean_absolute_difference_in_changes_between_members_as_percent_of_their_mean_size": 8.5}, "B2GP-PLYP-D3(BJ) against ωB97M-V": {"on_each_member's_sign": {"agree": 1, "disagree": 2}, "on_each_pair's_order": {"agree": 2, "disagree": 1}, "mean_difference": 0.203, "mean_absolute_difference_as_percent_of_the_mean_size": 87.8, "mean_absolute_difference_in_changes_between_members_as_percent_of_their_mean_size": 80.1}, "CCSD(T) against ωB97M-V": {"on_each_member's_sign": {"agree": 1, "disagree": 2}, "on_each_pair's_order": {"agree": 3, "disagree": 0}, "mean_difference": 0.96, "mean_absolute_difference_as_percent_of_the_mean_size": 167.4, "mean_absolute_difference_in_changes_between_members_as_percent_of_their_mean_size": 25.5}}}]}